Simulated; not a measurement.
{"formula": "Sc2Nb4Sn3C3", "space_group": "C2/c", "property": "orbital make-up of the electronic states", "method": {"name": "r²SCAN, with Löwdin's projections of the states", "program": "our DFT code", "known_error": "In our tests on 61 crystals, our DFT code and VASP agreed within 0.05 eV on a centre and 1 point on a share nine times in ten, but another choice of orbitals often changes a share by 10 to 60% of itself, and typically moves a centre by 0.1 eV, or by 0.3 for an early metal's d and 0.7 for a metal's p."}, "notes": ["Our DFT code projects the states on free atoms' orbitals, made orthogonal by Löwdin's method, and our own script averages over energy, so counts and shares are approximate.", "A shell's centre is the mean energy of the middle 80% of its filled states, over all its element's atoms, and its marks are the means around their 10% and 90% points. Its count includes its share of the bonds, so a formally empty shell has one too.", "Energies are from the Fermi level, and states are counted down to −17 eV. A shell may have gaps between its marks, so its centre is a mean and needn't be a level. Weight in a distant band can pull a mark far out, and the centre too.", "Densities of states are of both spins, and are converged to about 5%, except beside narrow peaks and in dips. Those at the Fermi level are averaged over about 0.1 eV, so beside a steep edge they take in its tail.", "The rest of the states lies in shells that aren't named, such as most elements' outer s, or in no orbital, as between the atoms. Most metals' empty p shells aren't projected on, so their neighbours' counts and shares take in part of that weight.", "The d shell of Sc is wide enough to take in part of the neighbours' states, so its weight in the filled states and at the Fermi level can be too high.", "These states are calculated without spin–orbit coupling, which would split Sn 5p."], "values": {"filled_shells": {"Sc 3d": {"electrons_per_atom": 1.9, "centre_eV": -2.69, "lower_mark_eV": null, "upper_mark_eV": -0.5}, "Nb 4d": {"electrons_per_atom": 4.1, "centre_eV": -3.15, "lower_mark_eV": null, "upper_mark_eV": -0.6}, "Sn 5s": {"electrons_per_atom": 1.4, "centre_eV": -7.82, "lower_mark_eV": -10.4, "upper_mark_eV": -3.5}, "Sn 5p": {"electrons_per_atom": 2.7, "centre_eV": -3.46, "lower_mark_eV": null, "upper_mark_eV": -1.4}, "C 2p": {"electrons_per_atom": 3.2, "centre_eV": -4.08, "lower_mark_eV": -5.3, "upper_mark_eV": -2.7}}, "states_at_the_fermi_level_per_eV_per_atom": 0.44, "mean_states_per_eV_per_atom_in_ranges_from_the_fermi_level": {"−1.5 to 0 eV": 0.34, "−0.3 to 0 eV": 0.43, "0 to 0.3 eV": 0.47, "0 to 1.5 eV": 0.55}, "shares_at_the_fermi_level_percent": {"Nb 4d": 61, "Sc 3d": 16, "Sn 5p": 12, "C 2p": 5, "Sn 5s": 2, "the rest": 4}, "states_at_the_fermi_level_per_eV_per_atom_of_its_element": {"Sc 3d": 0.42, "Nb 4d": 0.81, "Sn 5s": 0.038, "Sn 5p": 0.21, "C 2p": 0.086}}, "structure": {"cell": {"a": 9.761, "b": 5.639, "c": 14.609, "beta": 103}, "sites": [["Sc", "8f", 0.0495, 0.0802, 0.9095], ["Nb", "8f", 0.1099, 0.4089, 0.0807], ["Nb", "8f", 0.2269, 0.4197, 0.4192], ["Sn", "4e", 0, 0.5671, 0.25], ["Sn", "8f", 0.1754, 0.0909, 0.2517], ["C", "4c", 0.25, 0.25, 0], ["C", "8f", 0.0859, 0.2568, 0.5001]], "relaxed_in": "r²SCAN", "starting_structure": "a calculated one from the Open Quantum Materials Database"}, "ground_state": {"method": "r²SCAN", "program": "our DFT code", "energy_above_hull_meV_per_atom": 4, "magnetic_order": "none"}, "notes_on_the_results": {"notes": ["Part of Sc 3d lies far down, among the s bands, which pull its lower mark down to −7.6 eV, so that isn't given as a value.", "Part of Nb 4d lies far down, among the s bands, which pull its lower mark down to −7.7 eV, so that isn't given as a value.", "Part of Sn 5p lies far down, among the s bands, which pull its lower mark down to −7.8 eV, so that isn't given as a value.", "Within 1.5 eV of the Fermi level the density of states, per eV and atom and averaged over about 0.1 eV, is highest (0.67) at the upper end of that range. Within 1.5 eV of the Fermi level it is lowest (0.27) at −0.80 eV."]}, "run_times": {"this_property": ["Our DFT code, r²SCAN single point with density of states (24 atoms, 8×8×8 k-mesh, 14×14×14 k-mesh for the density of states): 11 min on 16 vCPUs (Intel Xeon)."]}}